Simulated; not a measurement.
{"material": "amorphous Sc₀.₈Zr₀.₂O₁.₆ on 4H-SiC", "family": "amorphous insulators on GaN and silicon carbide", "design": {"channel": "4H-SiC", "host": "Sc", "guest": "Zr", "share": 0.2, "nitrogen": 0}, "what": "one cell of amorphous Sc₀.₈Zr₀.₂O₁.₆", "formula": "Sc32Zr8O64", "method": "Quenched from the melt with the learned potential PET-MAD, which also gave the vibrations, and relaxed with its cell in r²SCAN (our DFT code). The gap with vibrations is from one snapshot, so its difference from the gap at rest is noisy. A gap is at Γ. It passes over one filled level for every 20 anions, and up to as many empty ones that are spread over fewer than ten atoms. Our DFT code is version 0.2.0, and VASP is version 6.6.1, in our patched build r10. PET-MAD gives forces in two ways, as the gradient of its energy and by a quicker direct prediction, which needn't agree with it. This cell was quenched with the gradient, and the glasses in the method's own check against measurements with the direct forces. The optical permittivity is from r²SCAN in VASP.", "check_against_measurements": {"summary": "Barriers for holes were compared with 18 photoemission values from three groups, mostly of simple oxides on GaN. A change of insulator within one group's values was 0.63 eV off, against 1.03 eV for predicting no change, but among the metal oxides alone it was hardly better than predicting no change. Barriers for electrons failed the same check (1.6 eV off, no better than no change), and oxynitrides, the interface's own dipole and the other properties are unchecked.", "properties": {"barrier for holes": {"bar": "missed, with an error in a change of 0.63 eV, where 0.5 was allowed and predicting no change gives 1.03", "least_change_taken_as_resolved": "0.65 eV"}}, "failed": {"barrier for electrons": "an error in a change of 1.63 eV, against a bar of 0.50 and 1.60 for predicting no change"}}, "known_limit": "Against 12 measured cases on GaN and SiC, ten of this method's conduction edges were within about 0.8 eV, as often high as low. MgO's was about 3 eV too low, and that of an oxide of Al and Ti 1.5 eV too high. So a change in the barrier for electrons between insulators was no better than predicting none.", "caveats": ["By our own rule, a cell is partly crystallised if its cations' strongest Bragg peak is over half a perfect crystal's. Glassy ones have 0.15 to 0.4 of it, and some lie between.", "The hybrid's gaps of these glasses can miss those of real films by about 2 eV either way. Silica's is 9.9 eV against a measured 8.9 (Afanas'ev and Stesmans, 2000), and MgO's barriers on GaN are 2.3 eV for holes and 0.1 for electrons, against a measured 1.2 and 2.8 (Supardan and colleagues, 2019)."], "quench_ps": 14.1, "partly_crystallised": false, "density_g_cm3": 4.179, "optical_permittivity_zz": 4.403, "gap_ev": {"r2scan": 4.427, "hse06": 5.618, "dielectric_dependent_pbe0": 6.156, "dielectric_dependent_pbe0_with_vibrations": 5.765}, "cations": {"Sc": {"anions_around": 6.125, "median_bond_angstrom": 2.133}, "Zr": {"anions_around": 6.75, "median_bond_angstrom": 2.129}}, "largest_force_left_ev_angstrom": 0.04, "structure_from_learned_potential": {"lattice_angstrom": [[10.837, 0.0, 0.0], [0.0, 10.837, 0.0], [0.0, 0.0, 10.837]], "sites_fractional": [["O", 0.3836, 0.8637, 0.2315], ["O", 0.6045, 0.426, 0.6356], ["O", 0.8684, 0.7675, 0.0551], ["O", 0.1131, 0.4085, 0.462], ["O", 0.286, 0.7448, 0.6396], ["O", 0.1599, 0.6512, 0.8683], ["Zr", 0.617, 0.9064, 0.8712], ["Zr", 0.7022, 0.714, 0.4143], ["Sc", 0.5161, 0.4929, 0.478], ["O", 0.2305, 0.1631, 0.7102], ["Sc", 0.4868, 0.4502, 0.9193], ["O", 0.0593, 0.6258, 0.368], ["O", 0.98, 0.9091, 0.8136], ["Sc", 0.9103, 0.2259, 0.5577], ["Sc", 0.2691, 0.5629, 0.662], ["O", 0.4861, 0.2778, 0.841], ["Sc", 0.5788, 0.6384, 0.724], ["Zr", 0.9458, 0.5204, 0.4875], ["O", 0.7398, 0.2071, 0.6618], ["O", 0.303, 0.6282, 0.2226], ["Sc", 0.857, 0.8023, 0.6815], ["Sc", 0.2266, 0.5126, 0.3414], ["Sc", 0.4011, 0.9092, 0.6204], ["O", 0.8979, 0.3346, 0.4057], ["O", 0.71, 0.7476, 0.7982], ["O", 0.3771, 0.0773, 0.3683], ["Sc", 0.7758, 0.1632, 0.2878], ["O", 0.117, 0.8782, 0.3346], ["O", 0.6452, 0.0504, 0.1936], ["O", 0.5958, 0.3712, 0.3561], ["Sc", 0.0282, 0.5257, 0.7777], ["O", 0.4976, 0.0635, 0.6863], ["O", 0.0864, 0.6797, 0.1071], ["O", 0.7667, 0.2691, 0.8955], ["Zr", 0.0219, 0.7798, 0.9454], ["O", 0.5329, 0.9024, 0.4939], ["Sc", 0.7504, 0.3881, 0.7437], ["O", 0.4978, 0.0315, 0.9502], ["O", 0.4137, 0.2946, 0.534], ["Sc", 0.2277, 0.2907, 0.5696], ["O", 0.0149, 0.4012, 0.9148], ["O", 0.6117, 0.1298, 0.4125], ["O", 0.6255, 0.8157, 0.2655], ["Sc", 0.4824, 0.7097, 0.1674], ["Sc", 0.3619, 0.1074, 0.8461], ["Sc", 0.7455, 0.6456, 0.9618], ["Sc", 0.5165, 0.9608, 0.3192], ["O", 0.3348, 0.532, 0.4951], ["O", 0.3408, 0.7267, 0.0217], ["O", 0.9374, 0.239, 0.1861], ["Sc", 0.7531, 0.8925, 0.1473], ["O", 0.4579, 0.2278, 0.1515], ["Sc", 0.283, 0.2822, 0.119], ["Sc", 0.8836, 0.3331, 0.0336], ["O", 0.7708, 0.8678, 0.5104], ["O", 0.9134, 0.6538, 0.8421], ["O", 0.3337, 0.4275, 0.0169], ["O", 0.9773, 0.159, 0.9554], ["O", 0.6249, 0.7926, 0.022], ["O", 0.2972, 0.3298, 0.3175], ["O", 0.6633, 0.5148, 0.8507], ["O", 0.5799, 0.6537, 0.5456], ["Sc", 0.5353, 0.2467, 0.6641], ["Sc", 0.2262, 0.5696, 0.0509], ["O", 0.8319, 0.5166, 0.0962], ["O", 0.4865, 0.812, 0.7675], ["O", 0.7469, 0.0192, 0.973], ["Zr", 0.0676, 0.292, 0.3106], ["O", 0.4125, 0.5723, 0.7941], ["Sc", 0.1135, 0.2554, 0.8419], ["Zr", 0.4622, 0.2396, 0.3448], ["O", 0.1026, 0.1709, 0.4684], ["Zr", 0.676, 0.4708, 0.2144], ["O", 0.0825, 0.6116, 0.6121], ["O", 0.5638, 0.5985, 0.3149], ["O", 0.1119, 0.9135, 0.0545], ["O", 0.2371, 0.1894, 0.9622], ["Sc", 0.2172, 0.8098, 0.1783], ["O", 0.8453, 0.0877, 0.4558], ["O", 0.9907, 0.1486, 0.7133], ["Sc", 0.3208, 0.7627, 0.8434], ["O", 0.1825, 0.4017, 0.7194], ["Sc", 0.2054, 0.0366, 0.381], ["O", 0.7453, 0.9696, 0.7324], ["O", 0.9122, 0.4122, 0.6546], ["O", 0.8051, 0.5586, 0.3389], ["O", 0.2686, 0.9403, 0.802], ["O", 0.8537, 0.7865, 0.2972], ["Sc", 0.0277, 0.0711, 0.1098], ["Sc", 0.9224, 0.9229, 0.3992], ["Sc", 0.935, 0.6456, 0.2101], ["Sc", 0.1205, 0.9973, 0.693], ["O", 0.7105, 0.2933, 0.1435], ["Sc", 0.6732, 0.0221, 0.556], ["O", 0.1313, 0.4227, 0.1862], ["O", 0.2336, 0.9505, 0.5444], ["O", 0.1592, 0.1443, 0.2203], ["O", 0.8876, 0.0119, 0.2248], ["Zr", 0.8417, 0.1057, 0.8286], ["Sc", 0.1431, 0.7694, 0.5102], ["O", 0.8347, 0.6495, 0.5635], ["Sc", 0.6037, 0.156, 0.0488], ["O", 0.5755, 0.5461, 0.075], ["O", 0.0081, 0.8753, 0.5722]]}, "structure_after_r2scan": {"lattice_angstrom": [[10.797, -0.02, 0.128], [-0.02, 10.968, 0.06], [0.128, 0.06, 10.714]], "sites_fractional": [["O", 0.3852, 0.862, 0.2306], ["O", 0.6065, 0.4226, 0.6342], ["O", 0.867, 0.7656, 0.0552], ["O", 0.1073, 0.4084, 0.4631], ["O", 0.2862, 0.746, 0.6385], ["O", 0.1619, 0.6482, 0.866], ["Zr", 0.6158, 0.9049, 0.8739], ["Zr", 0.7023, 0.7147, 0.4154], ["Sc", 0.5149, 0.4921, 0.4812], ["O", 0.232, 0.1656, 0.7088], ["Sc", 0.4871, 0.4479, 0.9176], ["O", 0.0589, 0.6252, 0.3662], ["O", 0.9804, 0.9112, 0.8146], ["Sc", 0.9101, 0.2255, 0.5567], ["Sc", 0.2676, 0.5652, 0.6676], ["O", 0.4882, 0.2777, 0.8384], ["Sc", 0.5814, 0.6404, 0.7256], ["Zr", 0.9424, 0.5207, 0.4875], ["O", 0.7408, 0.2047, 0.6649], ["O", 0.3028, 0.6289, 0.2238], ["Sc", 0.8575, 0.8028, 0.6814], ["Sc", 0.2245, 0.5118, 0.3431], ["Sc", 0.4009, 0.9101, 0.6199], ["O", 0.8952, 0.3353, 0.4056], ["O", 0.7103, 0.7484, 0.8012], ["O", 0.3785, 0.0782, 0.3627], ["Sc", 0.7769, 0.1619, 0.2882], ["O", 0.1188, 0.8801, 0.335], ["O", 0.6456, 0.0521, 0.1941], ["O", 0.5919, 0.3741, 0.357], ["Sc", 0.0242, 0.525, 0.778], ["O", 0.4973, 0.0635, 0.6838], ["O", 0.0869, 0.6811, 0.1059], ["O", 0.7587, 0.26, 0.9032], ["Zr", 0.0223, 0.7796, 0.9448], ["O", 0.5349, 0.904, 0.4925], ["Sc", 0.7465, 0.3823, 0.7477], ["O", 0.5004, 0.0353, 0.9496], ["O", 0.4152, 0.2942, 0.5322], ["Sc", 0.2284, 0.2965, 0.5663], ["O", 0.0092, 0.3986, 0.9135], ["O", 0.6121, 0.1356, 0.4166], ["O", 0.6269, 0.8169, 0.2666], ["Sc", 0.4851, 0.7096, 0.1677], ["Sc", 0.3625, 0.1072, 0.8449], ["Sc", 0.7456, 0.645, 0.9623], ["Sc", 0.516, 0.9605, 0.3157], ["O", 0.3307, 0.524, 0.4991], ["O", 0.3405, 0.7279, 0.021], ["O", 0.9401, 0.2362, 0.1865], ["Sc", 0.7549, 0.8939, 0.1464], ["O", 0.4613, 0.2333, 0.1471], ["Sc", 0.2855, 0.2813, 0.1177], ["Sc", 0.8803, 0.3293, 0.0362], ["O", 0.7711, 0.8674, 0.5113], ["O", 0.9149, 0.6572, 0.8414], ["O", 0.3309, 0.428, 0.0142], ["O", 0.9754, 0.1585, 0.9547], ["O", 0.6218, 0.7901, 0.0254], ["O", 0.2937, 0.3269, 0.32], ["O", 0.6659, 0.5144, 0.85], ["O", 0.5749, 0.6535, 0.5466], ["Sc", 0.5382, 0.2445, 0.6587], ["Sc", 0.2268, 0.5705, 0.0514], ["O", 0.8321, 0.516, 0.0956], ["O", 0.4876, 0.8125, 0.7672], ["O", 0.7484, 0.0116, 0.9748], ["Zr", 0.068, 0.2922, 0.3104], ["O", 0.4141, 0.573, 0.7944], ["Sc", 0.1131, 0.2561, 0.8407], ["Zr", 0.4633, 0.2402, 0.3445], ["O", 0.1032, 0.173, 0.4691], ["Zr", 0.6756, 0.4722, 0.2151], ["O", 0.0818, 0.6127, 0.6114], ["O", 0.5654, 0.6003, 0.3152], ["O", 0.113, 0.9122, 0.0529], ["O", 0.2355, 0.189, 0.9628], ["Sc", 0.2184, 0.8097, 0.1765], ["O", 0.8469, 0.0868, 0.4558], ["O", 0.9916, 0.1499, 0.7122], ["Sc", 0.3198, 0.7648, 0.8423], ["O", 0.1802, 0.4028, 0.7194], ["Sc", 0.2057, 0.0393, 0.3799], ["O", 0.7449, 0.9689, 0.7326], ["O", 0.9085, 0.4135, 0.6567], ["O", 0.8042, 0.5584, 0.3412], ["O", 0.2699, 0.9419, 0.8002], ["O", 0.8566, 0.7855, 0.298], ["Sc", 0.0329, 0.0714, 0.1071], ["Sc", 0.9237, 0.9218, 0.398], ["Sc", 0.9345, 0.6448, 0.2104], ["Sc", 0.1213, 0.0003, 0.6925], ["O", 0.7124, 0.2936, 0.1493], ["Sc", 0.6733, 0.0209, 0.5565], ["O", 0.1322, 0.4254, 0.1868], ["O", 0.2343, 0.9518, 0.5439], ["O", 0.161, 0.1452, 0.2189], ["O", 0.8886, 0.0106, 0.2223], ["Zr", 0.8413, 0.1024, 0.829], ["Sc", 0.1439, 0.77, 0.5109], ["O", 0.8324, 0.651, 0.5655], ["Sc", 0.6081, 0.1587, 0.0444], ["O", 0.5743, 0.5447, 0.0747], ["O", 0.0082, 0.8754, 0.5723]]}, "run_times": ["r²SCAN and HSE06 on the channel's crystal in our DFT code (8 atoms): 8 s on 16 vCPUs (Intel Xeon).", "melt and quench of the insulator on the channel with PET-MAD, 10 runs (284 atoms): 745 to 1,424 s each on 16 vCPUs (AMD EPYC, Intel Xeon).", "r²SCAN relaxation of the stack in our DFT code, 10 runs (380 atoms): 248 to 356 s each on 16 vCPUs (AMD EPYC, Intel Xeon).", "melt, quench and vibrations of the glass with PET-MAD, on its energy's gradient, 6 runs (104 atoms): 3,271 to 3,430 s each on 4 vCPUs (AMD EPYC).", "r²SCAN relaxation of the glass in our DFT code, 6 runs (104 atoms): 71 to 165 s each on 16 vCPUs (AMD EPYC, Intel Xeon).", "levels of the glass in our DFT code, once with HSE06 and twice with dielectric-dependent PBE0, 6 runs (104 atoms): 218 to 514 s each on 16 vCPUs (AMD EPYC, Intel Xeon)."]}